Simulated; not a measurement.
{"formula": "Ca2UF8", "space_group": "I4/mmm", "property": "relaxed structure and formation energy", "method": {"name": "r²SCAN+U (U = 1 eV on uranium)", "program": "dft", "known_error": "On oxides and halides of Ce and uranium in our tests, it missed measured formation enthalpies by 0.04 eV per atom on average."}, "notes": ["A learned potential took the relaxation's first steps, and DFT finished it. No distortion of lower symmetry was looked for, except any that an order of spins or orbitals brings, so the crystal may be unstable against one.", "The values with spin–orbit coupling rest on a further run, with no atom moved and the spins started along c. All the others leave it out.", "The hull is built from a list of measured and predicted phases of these elements, in the same method. Most of those were relaxed by a learned potential and then loosely by DFT, which in a few left the potential's cell as it was.", "The energies of the metals with a U, and of O₂, F₂ and Cl₂, each have a shift that is fitted to measured formation enthalpies.", "In our tests on fluorides of Cr and Co, the method favoured the metal's higher valence by about 0.2 eV per metal atom, which bears on the energy above the hull.", "The formation energy is relative to fcc Ca, uranium's fitted energy and F₂'s fitted energy.", "Our list of phases has no other structure of this formula, so none was compared.", "The moments on uranium are the spins alone, without the orbital moment, which opposes the spin and is usually as large or larger. The real moments on uranium, and their order, may be quite different, or they may vanish.", "Uranium has no stable isotope, so this crystal is radioactive.", "The formation energy isn't corrected for spin–orbit coupling.", "In our tests on UO₂, CeO₂ and CeF₃, the gap in r²SCAN+U was about 1 to 3 eV too narrow (against the measured gaps in Chen and Kaltsoyannis, J. Phys. Chem. C 126, 11426, 2022; Lukens et al., Chemical Science, 2023; and Itoh et al., Journal of Luminescence, 2009).", "With spin–orbit coupling a gap in r²SCAN+U is usually too narrow, so it needn't be nearer the real one than the gap without.", "r²SCAN+U can choose the wrong magnetic order, or give one to a crystal that really has none."], "caution": "Some of these results are doubtful; see the notes after them.", "values": {"formation_energy_eV_per_atom": -4.102, "energy_above_hull_meV_per_atom": 70, "band_gap_eV": 1.88, "gap_is_direct": true, "least_direct_gap_eV": 1.88, "density_g_per_cm3": 4.7, "volume_Å3_per_atom": 15.1, "magnetic_order": "ferromagnetic", "kind_of_order_is_decided_in_this_method": false, "net_moment_μB_per_formula_unit": 2.0, "band_gap_with_spin_orbit_eV": 1.72, "dimensions_of_bonding": 3, "is_polar": false, "nearest_neighbours_Å": {"U–F": 2.29, "Ca–F": 2.36}, "neighbours": {"Ca": "8 F at 2.36 Å [CaF₈ cube]", "U": "8 F at 2.29 Å [UF₈ cube]", "F": "1 U at 2.29 Å and 2 Ca at 2.36 Å"}, "shortest_distances_of_other_pairs_Å": {"Ca–U": 3.88, "Ca–Ca": 3.9}, "lowest_mixture_of_other_formulas": [{"formula": "CaUF6", "space_group": "Pmn2_1", "share_of_atoms": 0.727, "formation_energy_eV_per_atom": -4.14, "structure_is_from": "our own calculations"}, {"formula": "CaF2", "space_group": "Fm-3m", "share_of_atoms": 0.273, "formation_energy_eV_per_atom": -4.259, "structure_is_from": "the Materials Project"}], "energy_above_that_mixture_meV_per_atom": 70}, "structure": {"cell": {"a": 5.52, "c": 10.901}, "sites": [["Ca", "4d", 0, 0.5, 0.25], ["U", "2a", 0, 0, 0], ["F", "16m", 0.2324, 0.2324, 0.1284]], "relaxed_in": "r²SCAN+U (U = 1 eV on uranium)", "before_relaxation": {"source": "a calculated one, made by putting other elements into a structure from the Materials Project or the Crystallography Open Database and relaxing it with the learned potential PET-OMat", "space_group": "I4/mmm", "cell": {"a": 5.613, "c": 10.928}, "sites": [["Ca", "4d", 0, 0.5, 0.25], ["U", "2a", 0, 0, 0], ["F", "16m", 0.2304, 0.2304, 0.1276]]}}, "notes_on_the_results": {"notes": ["The lowest orders that were compared lie within 1 meV per magnetic atom of each other, so in this method the crystal would order only below about 10 K, if at all, unless other pairs of spins couple more strongly.", "Through its 8 F, Ca shares edges with 4 Ca and 4 U. Through its 8 F, U shares edges with 8 Ca.", "The magnetic order is undecided, since the lowest states are too close to rank with confidence.", "Occupations of the f shells' natural orbitals, out of 1 for each spin, with U = 1 eV on uranium: U, majority 0.99 × 2, 0.10, 0.06, 0.05 × 2, 0.04 and minority 0.10, 0.06, 0.05 × 2, 0.03 × 3. These 5f orbitals are found without spin–orbit coupling, which would mix them, so the real states are combinations of them.", "The electrons with a U may settle in several states, and this is the lowest that a search found in this cell. The orbitals with a U have less symmetry than the starting structure, and the atoms were free to follow.", "The band gap is direct, at the zone-boundary point k = (0.5, 0, 0.5). Both edges of the gap belong to the majority spin. The valence bands are as high at a point near k = (0.33, 0, 0), to within 0.01 eV. Here k is in the reciprocal axes of the conventional cell."]}, "run_times": {"relaxation_and_ground_state": ["r²SCAN+U single point, 14 runs: from 5 s (11 atoms, 32 k-points, light settings) to 40 s (11 atoms, 75 k-points, spin-polarised) on 4 vCPUs, summing to 4.7 min.", "r²SCAN+U search for the lowest filling of the orbitals, 2 runs (11 atoms, 16 k-points, spin-polarised, light settings): 9 to 86 s each on 4 vCPUs (Intel Xeon).", "r²SCAN+U relaxation, 3 runs (11 atoms, spin-polarised): from 58 s (75 k-points, 5 steps) to 1.8 min (256 k-points, 2 steps) on 4 vCPUs (Intel Xeon), summing to 4.2 min.", "r²SCAN+U relaxation, 2 runs (spin-polarised, 2 steps): 29 s (11 atoms, 245 k-points) and 52 s (22 atoms, 128 k-points) on 16 vCPUs (Intel Xeon).", "r²SCAN+U single point with band energies, 3 runs (11 atoms, spin-polarised): from 25 s (32 k-points, bands at 16 k-points) to 42 s (256 k-points, bands at 32 k-points) on 4 vCPUs, summing to 98 s.", "r²SCAN+U+SOC single point with band energies, 2 runs (11 atoms, 32 k-points): 17 s (bands at 16 k-points) and 88 s (with a search for the band edges over many further k-points) on 16 vCPUs.", "Together these used 98 vCPU-minutes."]}}